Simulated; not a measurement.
{"material": "amorphous Si₅₁B₂₅Zr₁₇Ca₇ oxynitride with 26% N", "family": "silicate glasses and oxynitrides", "design": {"base": "Si", "second": "Ca", "second_percent": 7, "third": "Zr", "third_percent": 17, "fourth": "B", "fourth_percent": 25, "nitrogen": 26}, "nominal_atomic_percent": {"B": 9.63, "Ca": 2.7, "N": 15.99, "O": 45.51, "Si": 19.64, "Zr": 6.55}, "method": "One cell of this glass, which learned potentials quenched from the melt and DFT then relaxed. One cell's values scatter about the glass's. Springs kept the hot anions from pairing. So fast a quench leaves more disorder than a real glass has, and the composition may really crystallise or unmix. VASP then calculated the cells in r²SCAN+rVV10 at one k-point, without spin. A cell counts as relaxed if no force is over 0.15 eV/Å. A learned potential proposes how the ions follow a strain or a field, and directions in which it slides are pinned. That can leave one cell's modulus a fifth too high. The moduli are Voigt's averages, an upper bound. Neighbours are counted within 1.32 times the cation's usual distance to its three nearest anions, and their means are over the cations. The mean bond length averages each kind of bond's median. The formation energy is from the elements' crystals and molecules, whose runs had their own cutoff and k-meshes, with no correction. The electrons' responses are plain r²SCAN's. The spectrum is of independent electrons on a finer mesh, with the empty bands raised by HSE06's shift. Tauc's line is fitted where α is 30,000 to 200,000 per cm, and no gap is given where it ends well below the cells' lowest transitions. The index is at 633 nm, from ε∞ in a finite field, with that spectrum's dispersion.", "check_against_measurements": {"summary": "Against measurements on dense films and bulk glasses of oxides and oxynitrides, this method's mean error, and its root-mean-square error in a change, were: density 1% low and 5% (45 cases); Young's modulus 18% low and 21% (29 cases); index 1% high and 3% (34 cases); dielectric constant κ 3% low and 37% (76 cases); Tauc gap 13% low and 23% (31 cases, and 1 with no value). Over amorphous materials of all sorts, they were 1% high and 2% for 50 bond lengths, and 1% high and 13% for 53 coordination numbers. No formation energy or thermal conductivity was compared.", "properties": {"density": {"bar": "met", "least_change_taken_as_resolved": "12%"}, "Young's modulus": {"bar": "missed, with an error in a change of 21% (23% among films), against a bar of 11% and 64% for predicting no change", "least_change_taken_as_resolved": "26%"}, "refractive index": {"bar": "missed, with an error in a change of 4.1% among films, against a bar of 3.5% and 19% for predicting no change", "least_change_taken_as_resolved": "7%"}, "dielectric constant κ": {"bar": "missed, with an error in a change of 37% (45% among films), against a bar of 15% and 90% for predicting no change", "least_change_taken_as_resolved": "57%"}, "Tauc gap": {"bar": "missed, with an error in a change of 23%, against a bar of 9% and 39% for predicting no change", "least_change_taken_as_resolved": "26%"}, "mean bond length": {"bar": "missed, with an error in a change of 2.7% among films, against a bar of 2% and 22% for predicting no change", "least_change_taken_as_resolved": "4%"}, "mean coordination number": {"bar": "missed, with an error in a change of 13% (15% among films), against a bar of 10% and 69% for predicting no change", "least_change_taken_as_resolved": "17%"}}}, "caution": "Some of these results are doubtful; see the notes after them.", "atoms_in_the_cell": {"B": 10, "Ca": 2, "N": 16, "O": 47, "Si": 20, "Zr": 7}, "density_g_per_cm3": 3.035, "youngs_modulus_gpa": 74.194, "mean_coordination": 4.103, "mean_bond_length_angstrom": 1.77, "formation_energy_ev_per_atom": -2.468, "bulk_modulus_gpa": 62.141, "shear_modulus_gpa": 28.514, "failures": [], "structure_from_the_learned_potential": {"cubic_cell_side_angstrom": 10.937, "positions_angstrom": {"B": [[10.505, 10.749, 0.709], [6.974, 4.276, 10.114], [3.462, 1.174, 5.945], [6.647, 10.713, 7.171], [7.318, 9.078, 5.592], [1.678, 4.917, 5.259], [2.518, 7.233, 5.33], [4.142, 2.687, 8.072], [4.276, 2.169, 10.457], [1.119, 5.357, 9.227]], "Ca": [[10.28, 7.412, 9.627], [9.46, 0.617, 6.116]], "N": [[7.298, 9.358, 2.404], [3.817, 2.437, 0.681], [3.418, 1.964, 7.137], [5.911, 10.088, 8.189], [9.532, 10.741, 3.941], [0.244, 5.7, 8.221], [4.627, 1.904, 9.19], [8.29, 6.763, 8.759], [1.598, 6.242, 4.663], [10.642, 8.126, 3.786], [8.569, 7.67, 0.353], [7.734, 4.118, 2.6], [2.362, 10.358, 9.327], [4.392, 3.782, 3.035], [5.996, 7.871, 10.108], [8.917, 4.562, 6.779]], "O": [[5.135, 6.885, 1.524], [6.997, 5.467, 10.829], [6.056, 9.117, 5.133], [9.344, 10.233, 1.308], [7.755, 1.123, 2.244], [4.037, 9.4, 3.049], [3.34, 8.04, 10.727], [8.258, 2.447, 5.218], [10.764, 0.64, 8.564], [4.534, 4.039, 7.993], [1.894, 2.546, 2.588], [10.275, 7.53, 6.359], [4.683, 10.222, 10.405], [3.433, 10.77, 6.174], [0.17, 0.925, 1.197], [0.572, 4.268, 5.79], [5.451, 3.704, 5.503], [2.016, 7.865, 2.511], [10.911, 9.989, 10.587], [9.397, 2.209, 10.399], [3.661, 1.746, 4.701], [7.736, 10.03, 6.518], [4.387, 5.697, 10.173], [0.338, 9.034, 8.219], [2.284, 4.624, 9.119], [0.35, 3.597, 0.786], [7.21, 4.24, 8.743], [7.361, 10.083, 10.608], [2.988, 4.358, 5.343], [0.349, 5.865, 2.209], [1.989, 8.117, 6.235], [0.205, 9.949, 5.782], [1.38, 10.229, 3.432], [10.76, 3.078, 8.088], [3.834, 7.232, 5.032], [8.15, 8.144, 5.059], [6.629, 5.861, 6.782], [10.117, 2.741, 2.845], [5.961, 6.262, 3.944], [8.534, 1.762, 7.92], [2.473, 10.105, 1.106], [2.595, 4.781, 1.374], [6.313, 1.036, 6.739], [9.37, 5.909, 4.345], [6.81, 3.178, 10.887], [3.802, 6.363, 7.614], [0.856, 5.888, 10.548]], "Si": [[3.164, 9.669, 10.66], [3.726, 5.244, 8.765], [0.708, 10.357, 9.155], [7.898, 5.538, 7.756], [2.507, 9.422, 2.572], [9.553, 7.383, 4.897], [8.387, 10.663, 2.765], [10.896, 9.8, 4.111], [4.683, 7.127, 10.886], [1.061, 5.057, 0.988], [9.838, 2.002, 8.872], [4.122, 3.285, 4.622], [6.068, 9.55, 9.765], [0.451, 2.385, 1.891], [0.888, 6.975, 3.272], [3.203, 3.329, 1.893], [10.591, 4.487, 7.24], [0.514, 8.593, 6.657], [8.033, 9.127, 0.847], [7.493, 6.967, 10.205]], "Zr": [[9.031, 3.973, 4.141], [7.197, 2.862, 6.824], [8.286, 2.663, 1.193], [5.629, 8.307, 3.371], [3.986, 0.133, 8.117], [4.87, 5.738, 6.004], [5.937, 5.073, 2.379]]}}, "structure_relaxed_by_dft": {"cubic_cell_side_angstrom": 10.896, "positions_angstrom": {"B": [[10.461, 10.692, 0.715], [6.908, 4.274, 10.083], [3.429, 1.148, 5.886], [6.64, 10.709, 7.15], [7.306, 9.042, 5.62], [1.689, 4.882, 5.22], [2.533, 7.2, 5.291], [4.095, 2.71, 8.012], [4.207, 2.129, 10.45], [1.146, 5.347, 9.17]], "Ca": [[10.256, 7.368, 9.64], [9.477, 0.641, 6.134]], "N": [[7.267, 9.305, 2.454], [3.785, 2.235, 0.762], [3.423, 1.961, 7.061], [5.907, 10.119, 8.188], [9.493, 10.733, 3.965], [0.222, 5.653, 8.208], [4.513, 1.96, 9.16], [8.273, 6.745, 8.747], [1.613, 6.207, 4.636], [10.589, 8.097, 3.759], [8.542, 7.65, 0.379], [7.671, 4.089, 2.577], [2.333, 10.354, 9.302], [4.39, 3.753, 3.013], [5.975, 7.872, 10.069], [8.891, 4.534, 6.762]], "O": [[5.082, 6.903, 1.525], [6.955, 5.465, 10.81], [6.028, 9.074, 5.187], [9.297, 10.223, 1.344], [7.627, 1.111, 2.324], [4.024, 9.416, 3.07], [3.31, 8.034, 10.659], [8.274, 2.439, 5.196], [10.67, 0.598, 8.553], [4.537, 4.057, 7.899], [1.833, 2.583, 2.594], [10.255, 7.451, 6.329], [4.662, 10.216, 10.391], [3.352, 10.711, 6.155], [0.211, 0.909, 1.131], [0.587, 4.221, 5.755], [5.471, 3.661, 5.466], [2.016, 7.861, 2.515], [10.846, 9.89, 10.565], [9.34, 2.2, 10.388], [3.66, 1.702, 4.634], [7.738, 10.014, 6.523], [4.39, 5.692, 10.119], [0.348, 8.959, 8.203], [2.307, 4.609, 9.029], [0.432, 3.595, 0.673], [7.169, 4.238, 8.718], [7.333, 10.071, 10.615], [3.012, 4.33, 5.32], [0.411, 5.813, 2.183], [2.0, 8.069, 6.207], [0.2, 9.89, 5.78], [1.362, 10.219, 3.439], [10.722, 3.026, 8.048], [3.852, 7.211, 4.978], [8.12, 8.098, 5.08], [6.631, 5.845, 6.749], [10.014, 2.736, 2.677], [5.946, 6.213, 3.92], [8.463, 1.754, 7.911], [2.455, 10.09, 1.112], [2.679, 4.728, 1.309], [6.286, 1.05, 6.675], [9.337, 5.872, 4.294], [6.695, 3.177, 10.852], [3.818, 6.393, 7.561], [0.962, 5.921, 10.494]], "Si": [[3.14, 9.666, 10.624], [3.742, 5.258, 8.698], [0.68, 10.289, 9.135], [7.898, 5.525, 7.735], [2.497, 9.423, 2.584], [9.514, 7.338, 4.872], [8.322, 10.631, 2.816], [10.841, 9.769, 4.107], [4.659, 7.132, 10.842], [1.145, 5.043, 0.947], [9.771, 1.986, 8.855], [4.131, 3.244, 4.595], [6.05, 9.554, 9.749], [0.442, 2.39, 1.788], [0.888, 6.95, 3.256], [3.202, 3.258, 1.889], [10.557, 4.447, 7.203], [0.519, 8.527, 6.637], [7.994, 9.095, 0.898], [7.468, 6.964, 10.182]], "Zr": [[9.013, 3.944, 4.074], [7.162, 2.877, 6.772], [8.164, 2.596, 1.201], [5.576, 8.274, 3.424], [3.964, 0.147, 8.083], [4.884, 5.707, 5.958], [5.891, 5.068, 2.323]]}}, "notes_on_the_results": {"known_limit": "Over the 6 cells of amorphous Si₅₁B₂₅Zr₁₇Ca₇ oxynitride with 26% N, 8 of the 58 B atoms have only two neighbours. The learned potential's fast quench often leaves such atoms, so boron's coordination here, and the properties that depend on it, needn't be a real glass's."}, "run_times": ["melt and quench on the learned potential PET-MAD-S 1.6 (with VASP's single points, to correct its pressure), 6 runs (96 to 102 atoms): 5,821 to 9,539 s each on 4 vCPUs (AMD EPYC).", "r²SCAN+rVV10 relaxation in VASP, 6 runs (96 to 102 atoms): 322 to 1,613 s each on 16 vCPUs (AMD EPYC, Intel Xeon).", "r²SCAN response to a field in VASP, 4 runs (96 to 101 atoms): 1,048 to 1,627 s each on 16 vCPUs (AMD EPYC).", "r²SCAN response to a field in VASP (again, by damped steps, as the Born charges had missed their sum rule), 2 runs (99 to 101 atoms): 2,214 to 2,622 s each on 16 vCPUs (AMD EPYC).", "r²SCAN+rVV10 force constants in VASP, 4 runs (96 to 101 atoms): 455 to 921 s each on 16 vCPUs (AMD EPYC).", "r²SCAN+rVV10 elastic constants in VASP, 6 runs (96 to 102 atoms): 820 to 1,404 s each on 16 vCPUs (AMD EPYC, Intel Xeon).", "HSE06 levels in VASP, 4 runs (96 to 101 atoms): 164 to 204 s each on 16 vCPUs (AMD EPYC).", "r²SCAN optical spectrum in VASP, 4 runs (96 to 101 atoms): 572 to 901 s each on 16 vCPUs (AMD EPYC, Intel Xeon)."]}